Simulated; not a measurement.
{"formula": "Sr3Ag7Zn2", "space_group": "R-3m", "property": "orbital make-up of the electronic states", "method": {"name": "r²SCAN, with Löwdin's projections of the states", "program": "our DFT code", "known_error": "In our tests on 61 crystals, our DFT code and VASP agreed within 0.05 eV on a centre and 1 point on a share nine times in ten, but another choice of orbitals often changes a share by 10 to 60% of itself, and typically moves a centre by 0.1 eV, or by 0.3 for an early metal's d and 0.7 for a metal's p."}, "notes": ["Our DFT code projects the states on free atoms' orbitals, made orthogonal by Löwdin's method, and our own script averages over energy, so counts and shares are approximate.", "A shell's centre is the mean energy of the middle 80% of its filled states, over all its element's atoms, and its marks are the means around their 10% and 90% points. Its count includes its share of the bonds, so a formally empty shell has one too.", "In our tests against measurement (in arXiv:1505.05245 and arXiv:2007.11150), r²SCAN put the d states of Zn and Cd 1.6 to 3.2 eV too high.", "Energies are from the Fermi level, and states are counted down to −12 eV, or −17 for Zn 3d. A shell may have gaps between its marks, so its centre is a mean and needn't be a level. Weight in a distant band can pull a mark far out, and the centre too.", "Densities of states are of both spins, and are converged to about 5%, except beside narrow peaks and in dips. Those at the Fermi level are averaged over about 0.1 eV, so beside a steep edge they take in its tail.", "The empty d shell of Sr is projected on for the shares, and not for the counts.", "The d shell of Sr is wide enough to take in part of the neighbours' states, so its weight at the Fermi level can be too high."], "caution": "Some of these results are doubtful; see the notes after them.", "structure": {"cell": {"a": 5.824, "c": 27.106}, "sites": [["Sr", "3a", 0, 0, 0], ["Sr", "6c", 0, 0, 0.1423], ["Ag", "3b", 0, 0, 0.5], ["Ag", "18h", 0.166, 0.834, 0.4116], ["Zn", "6c", 0, 0, 0.3318]], "relaxed_in": "r²SCAN", "starting_structure": "a calculated one from the Alexandria database"}, "values": {"filled_shells": {"Ag 4d": {"electrons_per_atom": 9.9, "centre_eV": -5.03, "lower_mark_eV": -6.0, "upper_mark_eV": -4.2}, "Zn 3d": {"electrons_per_atom": 10.0, "centre_eV": -7.62, "lower_mark_eV": -7.7, "upper_mark_eV": -7.0}}, "states_at_the_fermi_level_per_eV_per_atom": 0.54, "mean_states_per_eV_per_atom_in_ranges_from_the_fermi_level": {"−1.5 to 0 eV": 0.35, "−0.3 to 0 eV": 0.41, "0 to 0.3 eV": 0.48, "0 to 1.5 eV": 0.48}, "shares_at_the_fermi_level_percent": {"Sr 4d": 43, "Ag 4d": 7, "the rest": 50}, "states_at_the_fermi_level_per_eV_per_atom_of_its_element": {"Sr 4d": 0.92, "Ag 4d": 0.063, "Zn 3d": 0.008}}, "ground_state": {"method": "r²SCAN", "program": "our DFT code", "energy_above_hull_meV_per_atom": 44, "magnetic_order": "none"}, "notes_on_the_results": {"notes": ["Within 1.5 eV of the Fermi level the density of states, per eV and atom and averaged over about 0.1 eV, is highest (0.56) at +0.65 eV. Within 1.5 eV of the Fermi level it is lowest (0.25) at the lower end of that range.", "The rest of the states lies in shells that aren't named, such as most elements' outer s, or in no orbital, as between the atoms. At the Fermi level it is so large that the named shells are a poor description. Most metals' empty p shells aren't projected on, so their neighbours' counts and shares take in part of that weight."]}, "run_times": {"this_property": ["Our DFT code, r²SCAN single point with density of states, 2 runs (12 atoms, 7×7×7 k-mesh, 13×13×13 k-mesh for the density of states): 22 to 32 s each on 16 vCPUs (AMD EPYC).", "Of these, the runs added for the analysis of the shells (methods run: r²SCAN) used 5.9 vCPU-minutes.", "Of these, the runs added for the analysis of the Fermi level (methods run: r²SCAN) used 8.5 vCPU-minutes.", "A calculation may also rest on runs that weren't added for it."]}}